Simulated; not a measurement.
{"formula": "Cu2SnO3", "space_group": "Imm2", "property": "Raman spectrum", "method": {"name": "harmonic modes at Γ, from force constants by perturbation theory in r²SCAN", "program": "The DFT code, with our own scripts for the modes and their symmetries", "known_error": "In our tests on 8 metals, half of 23 measured Raman lines were met within 2.1%, but three were 13 to 15% off; none of those crystals had an imaginary mode at Γ."}, "notes": ["Only a few kinds of bond are examined in naming a mode's motion, so it may also stretch others.", "The lines' areas aren't calculated.", "A negative frequency is an imaginary one.", "The k-points can move a metal's low modes far: in our tests a denser mesh raised one by half in one metal, and made a large imaginary one real in another.", "Wavevectors q are in the reciprocal axes of the conventional cell. After ≡ comes the shortest equivalent one.", "The values leave out spin–orbit coupling.", "The remaining notes are on the crystal's structure and ground state.", "r²SCAN puts Cu's and Ag's filled d levels too high, so such a compound's gap is typically 0.8 to 1.5 eV too narrow, and can close."], "caution": "Some of these results are doubtful; see the notes after them.", "values": {"lines_allowed_by_symmetry": 15, "strongest_line_cm-1": null, "strongest_line_percent_of_area": null, "strongest_line_efficiency_1e-9_per_cm_per_sr": null, "total_efficiency_1e-9_per_cm_per_sr": null, "lines": [{"frequency_cm-1": -60, "symmetry": "A2", "kinetic_energy_and_motion": "Cu 91%"}, {"frequency_cm-1": 52, "symmetry": "B2", "kinetic_energy_and_motion": "Cu 82%"}, {"frequency_cm-1": 56, "symmetry": "B1", "kinetic_energy_and_motion": "Cu 54%, Sn 41%"}, {"frequency_cm-1": 96, "symmetry": "A1", "kinetic_energy_and_motion": "Cu 68%, Sn 25%"}, {"frequency_cm-1": 119, "symmetry": "A1", "kinetic_energy_and_motion": "Cu 76%, Sn 17%"}, {"frequency_cm-1": 124, "symmetry": "B2", "kinetic_energy_and_motion": "O 83%, Cu 16%"}, {"frequency_cm-1": 196, "symmetry": "B2", "kinetic_energy_and_motion": "Cu 45%, Sn 36%, O 19%"}, {"frequency_cm-1": 204, "symmetry": "B1", "kinetic_energy_and_motion": "O 88%; stretches Cu–O"}, {"frequency_cm-1": 331, "symmetry": "A2", "kinetic_energy_and_motion": "O 91%; stretches Cu–O"}, {"frequency_cm-1": 357, "symmetry": "B2", "kinetic_energy_and_motion": "O 85%; stretches Cu–O"}, {"frequency_cm-1": 358, "symmetry": "A1", "kinetic_energy_and_motion": "O 81%; stretches Cu–O"}, {"frequency_cm-1": 438, "symmetry": "A1", "kinetic_energy_and_motion": "O 95%"}, {"frequency_cm-1": 554, "symmetry": "B2", "kinetic_energy_and_motion": "O 87%; stretches Sn–O"}, {"frequency_cm-1": 566, "symmetry": "A1", "kinetic_energy_and_motion": "O 94%; stretches Sn–O"}, {"frequency_cm-1": 608, "symmetry": "B1", "kinetic_energy_and_motion": "O 90%; stretches Sn–O"}], "optical_modes_by_where_symmetry_allows_them": {"Raman": "2A2", "Raman and infrared": "5A1 + 3B1 + 5B2"}}, "structure": {"cell": {"a": 3.398, "b": 11.093, "c": 4.128}, "sites": [["Cu", "4d", 0, 0.2908, 0], ["Sn", "2a", 0, 0, 0.0141], ["O", "2b", 0, 0.5, 0.2587], ["O", "4d", 0, 0.1489, 0.2837]], "relaxed_in": "r²SCAN", "starting_structure": "a guess, made by putting other elements into a known structure and scaling its cell"}, "ground_state": {"method": "r²SCAN", "program": "dft", "energy_above_hull_meV_per_atom": 345, "magnetic_order": "none"}, "notes_on_the_results": {"notes": ["In r²SCAN the crystal has no gap, so any laser would be in resonance.", "An imaginary frequency means that in r²SCAN the crystal would distort along that vibration. Moving the atoms along the vibration at 60i cm⁻¹ would lower the space group to C2.", "Its harmonic spectrum, by frozen waves, has a mode of 63i cm⁻¹ at the zone-boundary point q = (0, 0, 1) ≡ (0, 1, 0), so the crystal may distort at 0 K, and all of this is for the undistorted structure.", "The remaining notes are on the crystal's structure and ground state.", "The crystal's relaxation moved far from the starting structure.", "Another structure of this formula, one built by analogy in space group P6_322, lies 225 meV per atom below the crystal."]}, "run_times": {"this_property": ["r²SCAN DFPT Γ-point phonons with their ground state (6 atoms, 1,125 k-points): 7.5 min on 16 vCPUs (AMD EPYC)."]}}